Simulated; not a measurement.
{"formula": "Cd2IBr3", "space_group": "C2/m", "property": "one free layer's structure and bands, and the energy to peel it off the crystal", "method": {"name": "r²SCAN+rVV10, with HSE06 for the gap that is marked so", "program": "dft", "known_error": "In our tests its exfoliation energies lay within the wide scatter of measurements for three crystals and 35% under the one measurement for a fourth, the gaps of 11 monolayers were on average a fifth narrower than tunnelling spectra give on a substrate (which itself narrows them), and the ionisation energies of three dichalcogenides were within 0.15 eV of the usual values on a substrate, so that with the narrow gaps their affinities came out 0.4 to 0.6 eV too large, while wide-gap BN's ionisation energy was 1.5 eV too small. Those tests were all without HSE06."}, "notes": ["X lies along the layer's a, and Y along its b.", "The layer's other figures leave out spin–orbit coupling.", "The shortest contact between the crystal's layers is I–Br.", "The layer was relaxed with about 14 Å of vacuum between its images, keeping its symmetry, and wasn't tested for distortions or unstable vibrations. Its cell is converged to about 0.3% by its stress, with any steps made between relaxations in fixed cells.", "The space group and the ground state are the bulk crystal's, as are the sizes of the errors in the later notes, though their warnings about the method hold for the layer too.", "The remaining notes are on the crystal's structure and ground state.", "The gap of a halide in r²SCAN+rVV10 is typically 25 to 35% too narrow, by our tests."], "caution": "Some of these results are doubtful; see the notes after them.", "values": {"exfoliation_energy_meV_per_Å2": 11.3, "exfoliation_energy_meV_per_atom": 54, "exfoliation_energy_from_a_better_stacking_meV_per_Å2": 11.6, "layer_band_gap_eV": 3.36, "layer_gap_is_direct": null, "layer_least_direct_gap_eV": 3.36, "layer_least_direct_gap_at": "Γ", "layer_band_gap_hse06_eV": 3.85, "layer_band_gap_with_spin_orbit_eV": 3.26, "layer_ionisation_energy_eV": 6.81, "layer_electron_affinity_eV": 3.46, "layer_magnetic_order": "none", "layer_thickness_between_outermost_nuclei_Å": 3.84, "layer_strain_when_freed_percent": {"least": -0.3, "greatest": -0.1}, "layer_spacing_in_the_crystal_Å": 6.5, "shortest_contact_between_layers_Å": 3.98}, "structure": {"free_layer": {"layer_group_in_its_standard_setting": "p2_1/m11", "cell": {"a": 4.062, "b": 13.927, "gamma": 90.0}, "columns": ["element", "x", "y", "height_Å"], "atoms": [["Cd", 0.25, 0.624, -0.11], ["Cd", 0.75, 0.8754, -0.109], ["Cd", 0.25, 0.1246, 0.109], ["Cd", 0.75, 0.376, 0.11], ["I", 0.25, 0.7914, -1.921], ["I", 0.75, 0.2086, 1.921], ["Br", 0.75, 0.534, -1.581], ["Br", 0.75, 0.0494, -1.498], ["Br", 0.25, 0.2915, -1.421], ["Br", 0.75, 0.7085, 1.421], ["Br", 0.25, 0.9506, 1.498], ["Br", 0.25, 0.466, 1.581]], "relaxed_in": "r²SCAN+rVV10"}, "bulk_crystal": {"cell": {"a": 17.219, "b": 4.067, "c": 13.972, "beta": 130.93}, "sites": [["Cd", "4i", 0.2531, 0, 0.1275], ["Cd", "4i", 0.2432, 0, 0.6185], ["I", "4i", 0.1186, 0, 0.1865], ["Br", "4i", 0.1269, 0, 0.6933], ["Br", "4i", 0.3713, 0, 0.5556], ["Br", "4i", 0.3675, 0, 0.0554]], "relaxed_in": "r²SCAN+rVV10", "starting_structure": "a calculated one from the Alexandria database"}}, "ground_state": {"method": "r²SCAN+rVV10", "program": "dft", "energy_above_hull_meV_per_atom": 8, "magnetic_order": "none"}, "notes_on_the_results": {"notes": ["By an estimate from runs of rigid layers, the crystal would gain 0.2 meV/Å² by sliding its layers to another stacking.", "The layer's gap comes out indirect, with its valence top at Y and its conduction bottom at Γ, but by under 0.1 eV, too little for the method to settle.", "In HSE06, by the DFT code, at the same positions and without spin–orbit coupling, the layer's gap is 3.85 eV, direct or nearly so. The crystal's gap in HSE06 is 3.37 eV.", "In the DFT code's r²SCAN+rVV10, the layer's gap is 3.26 eV with spin–orbit coupling and 3.36 eV without."]}, "run_times": {"this_property": ["r²SCAN+rVV10 single point, 9 runs (12 atoms): from 17 s (60 k-points) to 36 s (12 k-points, cell with vacuum) on 4 vCPUs (Intel Xeon), summing to 3.9 min.", "r²SCAN+rVV10 single point (12 atoms, 60 k-points): 5 s on 16 vCPUs (AMD EPYC).", "r²SCAN+rVV10 relaxation in a fixed cell, 4 runs (12 atoms, 12 k-points, cell with vacuum): from 12 s (6 steps) to 25 s (5 steps) on 16 vCPUs (Intel Xeon), summing to 71 s.", "r²SCAN+rVV10 single point with band energies, 4 runs (12 atoms, cell with vacuum): from 11 s (10 k-points, bands at 42 k-points) to 43 s (12 k-points, bands at 53 k-points) on 16 vCPUs, summing to 2.1 min.", "HSE06 single point with band energies (12 atoms, 6 k-points, bands at 5 k-points, cell with vacuum): 18 s on 32 vCPUs (AMD EPYC).", "HSE06 single point with band energies (12 atoms, 36 k-points, bands at 3 k-points): 40 s on 16 vCPUs (Intel Xeon).", "r²SCAN+rVV10+SOC single point with band energies, 2 runs (12 atoms, 8 k-points, cell with vacuum): 32 s (bands at 11 k-points) and 32 s (with a search for the band edges over many further k-points) on 16 vCPUs (Intel Xeon).", "Together these used 1.8 vCPU-hours."]}}